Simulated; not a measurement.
{"formula": "InBr3", "space_group": "C2/m", "property": "Seebeck coefficient against doping and temperature", "of": {"carriers": "holes"}, "method": {"name": "Boltzmann equation at a constant relaxation time, on HSE06's bands with spin–orbit coupling, as our own script fitted them to its levels and r²SCAN's", "program": "The DFT code and BoltzTraP2 26.3.1", "known_error": "In our only tests with gaps over 1 eV in r²SCAN, on three oxides and TiCoSb, whose gaps reach 2.2 eV, it fell short of all 14 measured coefficients, typically by a third."}, "notes": ["BoltzTraP2 interpolated the bands from 234 k-points that symmetry leaves distinct, and misses further points near the edges by about 3 meV.", "Each mass is that of one parabolic band with as many holes and the same conductivity or Seebeck coefficient.", "The values without an axis are for grains of all orientations side by side. In so low a symmetry the axes are the conductivity's principal ones, which are found anew at each doping and temperature.", "While one sign of carrier conducts, the coefficient depends on how the relaxation time changes with energy, and not on its length. The second set of values has scattering in proportion to the density of states, which in doped crystals missed measurements by more, nearly always falling short, and sometimes had the wrong sign.", "Doping only moves the Fermi level in the static crystal's bands, which is crude at 10²¹ per cm³. Phonon drag and polarons are left out, and whether the crystal can be so doped or so heated isn't calculated.", "The remaining notes are on the crystal's structure and ground state.", "The gap of a halide in r²SCAN+rVV10 is typically 25 to 35% too narrow, by our tests."], "caution": "Some of these results are doubtful; see the notes after them.", "structure": {"cell": {"a": 6.729, "b": 11.648, "c": 6.683, "beta": 109.16}, "sites": [["In", "4g", 0, 0.1665, 0], ["Br", "4i", 0.2321, 0, 0.2477], ["Br", "8j", 0.2474, 0.173, 0.7556]], "relaxed_in": "r²SCAN+rVV10", "starting_structure": "a measured one from the Crystallography Open Database"}, "values": {"net_doping_per_cm3": [1e+18, 1e+19, 1e+20, 1e+21], "seebeck_coefficient_microvolt_per_K": {"300 K": [740, 542, 345, 155], "600 K": [801, 603, 404, 207], "900 K": [832, 633, 435, 236]}, "seebeck_coefficient_with_scattering_by_density_of_states_microvolt_per_K": {"300 K": [657, 459, 269, 118], "600 K": [766, 568, 371, 183], "900 K": [811, 612, 414, 219]}, "seebeck_coefficient_by_axis_microvolt_per_K": {"best conducting": {"300 K": [719, 521, 324, 134], "600 K": [785, 586, 388, 192], "900 K": [820, 622, 424, 226]}, "second": {"300 K": [768, 570, 372, 175], "600 K": [812, 614, 415, 215], "900 K": [836, 638, 439, 239]}, "third": {"300 K": [764, 566, 369, 178], "600 K": [820, 622, 423, 224], "900 K": [846, 648, 450, 250]}}, "conductivity_over_relaxation_time_1e18_per_ohm_m_s": {"300 K": [0.01, 0.1, 0.99, 8.9], "600 K": [0.0073, 0.073, 0.73, 6.8], "900 K": [0.0058, 0.058, 0.57, 5.4]}, "conductivity_over_relaxation_time_by_axis_1e18_per_ohm_m_s": {"best conducting": {"300 K": [0.017, 0.17, 1.6, 14], "600 K": [0.011, 0.11, 1.0, 9.3], "900 K": [0.0078, 0.078, 0.77, 7.2]}, "second": {"300 K": [0.0072, 0.072, 0.72, 7.2], "600 K": [0.0061, 0.061, 0.61, 5.8], "900 K": [0.005, 0.05, 0.5, 4.8]}, "third": {"300 K": [0.0061, 0.061, 0.61, 6.0], "600 K": [0.0053, 0.053, 0.53, 5.2], "900 K": [0.0046, 0.046, 0.45, 4.4]}}, "fermi_level_below_the_valence_band_top_eV": {"300 K": [-0.15, -0.09, -0.03, 0.04], "600 K": [-0.37, -0.25, -0.13, 0.0], "900 K": [-0.61, -0.43, -0.25, -0.06]}, "conductivity_mass_in_electron_masses": {"300 K": [2.8, 2.8, 2.8, 3.2], "600 K": [3.9, 3.9, 3.9, 4.2], "900 K": [4.9, 4.9, 4.9, 5.2]}, "seebeck_mass_in_electron_masses": {"300 K": [6.7, 6.7, 6.7, 6.4], "600 K": [5.4, 5.4, 5.4, 5.1], "900 K": [4.6, 4.6, 4.6, 4.4]}, "highest_power_factor_over_relaxation_time_1e10_W_per_m_K2_s": {"300 K": 22, "600 K": 29, "900 K": 30}, "doping_at_that_power_factor_per_cm3": {"300 K": 8e+20, "600 K": 1e+21, "900 K": 1e+21}, "seebeck_coefficient_at_that_power_factor_microvolt_per_K": {"300 K": 174, "600 K": 207, "900 K": 236}, "gap_of_these_bands_eV": 3.63}, "ground_state": {"method": "r²SCAN+rVV10", "program": "dft", "energy_above_hull_meV_per_atom": 0, "magnetic_order": "none"}, "notes_on_the_results": {"notes": ["The bands are r²SCAN's, corrected by a fit to HSE06's own levels at 48 k-points. Near the edges the fit misses a point that is left out of it by about 3 meV, on average.", "The bands have a gap of 3.63 eV, against a gap of 3.01 eV in r²SCAN with spin–orbit coupling.", "Within 0.3 eV of their top, the valence bands have maxima at the zone-boundary point k = (0, 1, 0) (one valley), at Γ (one valley, 0.01 eV lower), at the zone-boundary point k = (0, 0, 0.5) (one valley, 0.03 eV lower), at Γ (one valley, 0.09 eV lower) and further off at other points. Here k is in the reciprocal axes of the conventional cell. Valleys with a barrier of under 15 meV between them count as one.", "The highest power factor is sought among the dopings of 10¹⁷ to 10²¹ per cm³ that give the coefficient the carriers' own sign, and leave the Fermi level within 0.5 eV of the gap. At 600 and 900 K it is still rising at one of those limits."]}, "run_times": {"this_property": ["r²SCAN single point, 2 runs (8 atoms): 8 s (36 k-points) and 14 s (180 k-points) on 4 vCPUs (AMD EPYC).", "r²SCAN single point with band energies, 2 runs (8 atoms, 36 k-points): 8 s (bands at 10 k-points) and 13 s (bands at 68 k-points) on 4 vCPUs (AMD EPYC).", "r²SCAN+SOC single point with band energies, 6 runs (8 atoms, 36 k-points): from 7 s (bands at 12 k-points) to 36 s (bands at 198 k-points) on 16 vCPUs (AMD EPYC), summing to 84 s.", "Gaussian-process model of a hybrid's correction to the bands, 3 runs: 2 s each on 4 vCPUs (AMD EPYC), summing to 6 s.", "HSE06+SOC single point with band energies, 2 runs (8 atoms, 3×3×3 k-mesh, light settings): 54 s (bands at 17 k-points) and 71 s (bands at 21 k-points) on 16 vCPUs (AMD EPYC).", "BoltzTraP2, band interpolation and Boltzmann transport (8 atoms, 11 bands, 234 irreducible k-points): 8 s on 4 vCPUs (AMD EPYC).", "BoltzTraP2, band interpolation and search for valleys (8 atoms, 11 bands, 234 irreducible k-points): 4 s on 4 vCPUs (AMD EPYC).", "Together these used 60 vCPU-minutes."]}}